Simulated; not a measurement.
{"formula": "Ca2Cu2In", "space_group": "Cmmm", "property": "optical response and colour of a metal", "method": {"name": "r²SCAN", "program": "dft", "known_error": "In our tests on 21 metals, its reflectance near 633 nm missed the measured one by 4 percentage points in the median, but by 19 to 28 in copper, TiN and AuAl₂, and in an earlier test by 38 in VN."}, "notes": ["The spectrum is that of independent particles, without local fields or spin–orbit coupling. The free electrons' damping isn't calculated, but taken as 0.1 eV. The transitions between bands are smeared by 0.1 eV, and their lifetimes, which would smooth peaks and dips, are left out.", "A reflectance is a flat surface's at normal incidence, and the colour is that of its mirror reflection in daylight. They and ε are means over polarisations. The film is free-standing and has that mean ε, and the sunlight is AM1.5G. The sphere is far smaller than the wavelength, and a value for a range is a mean over photon energy. The dip is the lowest clear local minimum from 390 to 750 nm, and its place is only rough.", "r²SCAN puts the filled d bands of Cu too high, so any transitions from them begin too low, in a true metal by some tenths of an eV.", "The lowest plasmon is taken as the first energy at which ε₁ rises through zero with an ε₂ under 2, or under 5 if that zero is sharp. The strongest peak of energy loss can lie far higher. Over 8 eV ε₁ often grazes zero, so the plasmon can be many eV wide, and another zero could have counted. Its energy hasn't been tested against measurement."], "caution": "The crystal's structure or ground state is in some doubt; see the notes after the results.", "structure": {"cell": {"a": 4.052, "b": 14.249, "c": 3.902}, "sites": [["Ca", "4i", 0, 0.1318, 0], ["Cu", "4j", 0, 0.2989, 0.5], ["In", "2c", 0.5, 0, 0.5]], "relaxed_in": "r²SCAN", "starting_structure": "a calculated one from the Alexandria database"}, "values": {"unscreened_plasma_energy_of_free_electrons_eV": 5.4, "least_unscreened_plasma_energy_over_polarisations_eV": 4.73, "polarisation_of_plasmon_and_onset": "along c", "lowest_plasmon_eV": 10.9, "interband_onset_eV": null, "reflectance_percent": {"450 nm": 44, "550 nm": 61, "633 nm": 66, "650 nm": 67}, "permittivity_at_633_nm": {"ε1": -10, "ε2": 9.1}, "dip_in_reflectance": {"wavelength_nm": 410, "reflectance_percent": 42}, "interband_ε2": {"0.5 eV": 54, "0.75 eV": 26, "1 eV": 20, "1.25 eV": 13, "1.5 eV": 15, "2 eV": 8.1, "3 eV": 7.0, "5 eV": 3.7}, "plasmonic_quality_−ε1/ε2_at_633_nm": 1.1, "colour_CIELAB": {"L*": 82, "a*": 0, "b*": 15, "C*": 15}, "sunlight_absorbed_by_an_opaque_piece_percent": 32, "daylight_through_a_10_nm_film_percent": 45, "width_of_hyperbolic_range_eV": 0.0, "absorption_of_a_small_sphere_in_water_um2_per_um3": {"400 to 700 nm": 31, "700 to 1350 nm": 6.0}, "mean_interband_ε2_from_800_to_2500_nm": 22}, "ground_state": {"method": "r²SCAN", "program": "dft", "energy_above_hull_meV_per_atom": 45, "magnetic_order": "none"}, "notes_on_the_results": {"notes": ["The free electrons' plasma energy is 5.40 eV (5.7 along a, 4.7 along b and 5.7 along c). The plasmon is given for light polarised along c, where the crystal conducts best. With the transitions between bands, the lowest plasmon lies at 10.90 eV, where that polarisation's ε₁ rises through zero and ε₂, with the free electrons' part, is 0.76.", "Up to 8 eV, the mean ε₂ of the transitions between bands has a local peak of 8.2 at 3.2 eV. For light polarised along c, the ε₂ of the transitions between bands is already over 1 at 0.3 eV, the lowest energy that is looked at, so no onset is given. A clear window, in which it stays under 1 just above the plasmon, is looked for only where the plasmon lies under 5 eV.", "At 633 nm, by axis, ε is −13 + 11i along a, −15 + 10i along b and −3.3 + 6.6i along c. Depending on the polarisation, it reflects 72% along a, 78% along b and 49% along c, a contrast of 28 points by the unrounded values.", "The absorption of a small sphere of it in water has no strong, clear peak between 0.5 and 5 eV, but rises to 115 μm² per μm³ by 5 eV. The sphere's plasmon needs ε₁ near −3.5 and a small ε₂.", "The remaining notes are on the crystal's structure and ground state.", "Another structure of this formula, one built by analogy with a form of Ca₂Cu₂Ga, in space group Immm, lies 22 meV per atom below the crystal."]}, "run_times": {"this_property": ["r²SCAN single point with independent-particle optics (5 atoms, 512 k-points, 256-point k-mesh for the optics, 80 bands, k·p interpolation between the k-points): 32 s on 4 vCPUs (AMD EPYC)."]}}